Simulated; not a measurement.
{"formula": "Zr2Fe3Ga4", "space_group": "Fmmm", "property": "relaxed structure and formation energy", "method": {"name": "r²SCAN", "program": "dft", "known_error": "On magnetic metals in our tests, it missed measured formation enthalpies by 0.08 eV per atom and volumes by 2% on average. Its competing phases and elements may have used any of our builds. Put on one zero, their energies agreed within 0.13 meV per atom in nine of ten, but about one magnetic run in fifty ended in another state."}, "notes": ["A learned potential took the relaxation's first steps, and DFT finished it. No distortion of lower symmetry was looked for, except any that an order of spins or orbitals brings, so the crystal may be unstable against one.", "The hull is built from a list of measured and predicted phases of these elements, in the same method. Most of those were relaxed by a learned potential and then loosely by DFT, which in a few left the potential's cell as it was.", "In our tests the cohesive energies of 22 transition metals missed by 0.4 eV per atom on average, and a compound carries its elements' errors in proportion.", "The states at the Fermi level are averaged over about 0.1 eV.", "A label such as Fe1 counts that element's sites, in the structure's order.", "The formation energy is relative to ω-Zr (lower in r²SCAN than its usual form), ferromagnetic bcc Fe and α-Ga.", "Our list of phases has no other structure of this formula, so none was compared.", "r²SCAN puts the magnetic metals Cr, Fe and Co too low in energy beside many of their compounds, so one that has been made can seem unstable, most of all where that element is among its competing phases. In our tests, the formation energies of CoSb, Co₂P, Zr₂Co, HfCo₂, FeGe, FeSi and Cr₃Si lay about 0.1 to 0.2 eV per atom above measured ones, but those of Pt's alloys with Cr or Fe (CrPt₃, FePt, FePt₃ and Fe₃Pt) lay about as far below.", "r²SCAN can give a metal moments that are too large, or that the real one lacks, and can choose the wrong order."], "values": {"formation_energy_eV_per_atom": -0.374, "energy_above_hull_meV_per_atom": 64, "cohesive_energy_eV_per_atom": 4.46, "band_gap_eV": 0.0, "states_at_fermi_level_per_eV_per_atom": 0.34, "unenhanced_sommerfeld_coefficient_mJ_per_K2_per_mol_of_atoms": 0.81, "density_g_per_cm3": 7.59, "volume_Å3_per_atom": 15.28, "magnetic_order": "ferromagnetic", "kind_of_order_is_decided_in_this_method": true, "net_moment_μB_per_formula_unit": 5.17, "dimensions_of_bonding": 3, "is_polar": false, "nearest_neighbours_Å": {"Fe–Fe": 2.52, "Ga–Ga": 2.52, "Zr–Ga": 2.94}, "neighbours": {"Zr": "8 Ga (2 at 2.94, 4 at 2.96 and 2 at 2.97 Å), 6 Fe (4 at 2.97 and 2 at 2.98 Å) and 1 Zr at 3.15 Å", "Fe1": "4 Fe at 2.52 Å, 4 Ga at 2.54 Å and 4 Zr at 2.98 Å [icosahedron]", "Fe2": "4 Fe (2 at 2.52 and 2 at 2.53 Å), 4 Ga at 2.56 Å and 4 Zr at 2.97 Å [icosahedron]", "Ga": "4 Ga (1 at 2.52, 1 at 2.88 and 2 at 2.93 Å), 3 Fe (1 at 2.54 and 2 at 2.56 Å) and 4 Zr (1 at 2.94, 2 at 2.96 and 1 at 2.97 Å)"}, "lowest_mixture_of_other_formulas": [{"formula": "Zr3Ga5", "space_group": "Cmcm", "share_of_atoms": 0.593, "formation_energy_eV_per_atom": -0.673, "structure_is_from": "the Materials Project"}, {"formula": "Fe5Ga", "space_group": "C2/m", "share_of_atoms": 0.333, "formation_energy_eV_per_atom": -0.09, "structure_is_by_analogy": true}, {"formula": "Fe3Ga", "space_group": "Pm-3m", "share_of_atoms": 0.074, "formation_energy_eV_per_atom": -0.126, "structure_is_from": "the Materials Project"}], "energy_above_that_mixture_meV_per_atom": 64}, "structure": {"cell": {"a": 5.058, "b": 8.726, "c": 12.464}, "sites": [["Zr", "8i", 0, 0, 0.3736], ["Fe", "4a", 0, 0, 0], ["Fe", "8e", 0.25, 0.25, 0], ["Ga", "16m", 0, 0.1649, 0.1683]], "relaxed_in": "r²SCAN", "before_relaxation": {"source": "a calculated one from the Alexandria database", "space_group": "Fmmm", "cell": {"a": 5.063, "b": 8.758, "c": 12.47}, "sites": [["Zr", "8i", 0, 0, 0.3762], ["Fe", "4a", 0, 0, 0], ["Fe", "8e", 0.25, 0.25, 0], ["Ga", "16m", 0, 0.1639, 0.1671]]}}, "notes_on_the_results": {"notes": ["The relaxed crystal is itself among the listed phases, one from Alexandria."]}, "run_times": {"relaxation_and_ground_state": ["The learned potential PET-OMat, first guess at the structure, which DFT may not use (9 atoms): 7 s on 4 vCPUs (Intel Xeon).", "r²SCAN single point, 4 runs (9 atoms, spin-polarised): from 23 s (75 k-points) to 98 s (300 k-points, light settings) on 4 vCPUs, summing to 3.0 min.", "r²SCAN relaxation, 3 runs (9 atoms, spin-polarised): from 40 s (672 k-points, 4 steps) to 93 s (288 k-points, 7 steps) on 4 vCPUs, summing to 3.0 min.", "r²SCAN relaxation (9 atoms, 720 k-points, spin-polarised, 4 steps): 4 s on one H100 GPU.", "r²SCAN relaxation, 3 runs (spin-polarised, 4 steps): from 21 s (9 atoms, 675 k-points) to 64 s (36 atoms, 168 k-points) on 16 vCPUs, summing to 2.0 min.", "r²SCAN single point, 17 runs: from 6 s (9 atoms, 375 k-points, light settings) to 3.0 min (18 atoms, 192 k-points, spin-polarised, light settings) on 4 vCPUs, summing to 12 min.", "r²SCAN single point, 6 runs (spin-polarised): from 11 s (18 atoms, 192 k-points, light settings) to 63 s (36 atoms, 168 k-points) on 16 vCPUs, summing to 3.6 min.", "r²SCAN single point with band energies (9 atoms, 672 k-points, bands at 254 k-points, spin-polarised): 94 s on 4 vCPUs (Intel Xeon 6975P-C).", "Together these used 2.8 vCPU-hours and 4 s of an H100."]}}